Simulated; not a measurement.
{"formula": "Ag2ScInSe4", "space_group": "I-4", "property": "effective masses", "method": {"name": "r²SCAN+rVV10 without spin–orbit coupling or phonons, as the bare bands' conductivity masses, averaged over each edge's carriers at 300 K", "program": "The DFT code and BoltzTraP2 26.3.1", "known_error": "We have no test on bands as narrow as its holes', whose masses depend strongly on the functional, and whose real carriers often hop as small polarons, while in our tests the electrons' masses of 12 semiconductors were 8% off HSE06's."}, "notes": ["A carrier's mass is the harmonic mean over directions.", "The distance to the next band is the least at one k-point, among the states within 0.1 eV of the edge.", "Spin–orbit coupling on its heavy atoms can change the masses markedly.", "Coordinates of k are in the reciprocal axes of the conventional cell.", "The remaining notes are on the crystal's structure and ground state.", "r²SCAN+rVV10 puts Cu's and Ag's filled d levels too high, so such a compound's gap is typically 0.6 to 1.1 eV too narrow, and can close."], "structure": {"cell": {"a": 6.064, "c": 11.917}, "sites": [["Ag", "2a", 0, 0, 0], ["Ag", "2c", 0, 0.5, 0.25], ["Sc", "2b", 0, 0, 0.5], ["In", "2d", 0, 0.5, 0.75], ["Se", "8g", 0.241, 0.2488, 0.624]], "relaxed_in": "r²SCAN+rVV10", "starting_structure": "a calculated one from the Alexandria database"}, "values": {"electron_mass_mₑ": 0.33, "electron_masses_by_direction_mₑ": {"in the ab plane": 0.31, "along c": 0.38}, "electron_density_of_states_mass_mₑ": 0.32, "effective_density_of_conduction_states_at_300_K_per_cm3": 4.5e+18, "conduction_bottom_at": "Γ", "distance_to_the_next_conduction_band_eV": 0.85, "hole_mass_mₑ": 3.2, "hole_masses_by_direction_mₑ": {"in the ab plane": 3.6, "along c": 2.6}, "hole_density_of_states_mass_mₑ": 6.9, "effective_density_of_valence_states_at_300_K_per_cm3": 4.5e+20, "valence_top_at": "near k = (0.35, 0.01, 0)", "distance_to_the_next_valence_band_eV": 0.08}, "ground_state": {"method": "r²SCAN+rVV10", "program": "dft", "energy_above_hull_meV_per_atom": 99, "magnetic_order": "none"}, "run_times": {"this_property": ["r²SCAN+rVV10 single point with band energies, 3 runs (8 atoms, 4×4×4 k-mesh): from 9 s (bands at 1 k-point) to 19 s (bands at 43 k-points) on 4 vCPUs (AMD EPYC), summing to 41 s.", "r²SCAN+rVV10 single point with band energies, 4 runs (8 atoms, 4×4×4 k-mesh): from 16 s to 27 s (both of those: bands at 320 k-points) on 16 vCPUs (AMD EPYC), summing to 82 s.", "BoltzTraP2, band interpolation and Boltzmann transport (8 atoms, 4 bands, 575 irreducible k-points): 31 s on 4 vCPUs (AMD EPYC).", "Together these used 27 vCPU-minutes."]}}